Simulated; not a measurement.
{"formula": "KBiCuBr6", "space_group": "C2", "property": "magnetic ground state among collinear orders", "method": {"name": "r²SCAN+rVV10", "program": "dft", "known_error": "On insulators without a U in our tests, it told rightly whether a magnet has a net moment or is an antiferromagnet in 124 of 135, missed measured ordered moments by 0.4 μB on average, and gave an order to 9 of 22 that really have none. Its competing phases and elements may have used any of our builds. Put on one zero, their energies agreed within 0.13 meV per atom in nine of ten, but about one magnetic run in fifty ended in another state."}, "notes": ["The moments are spins alone, and a site's is that within a sphere whose radius is about 0.4 of its atom's shortest bond.", "A label such as Br1 counts that element's sites, in the structure's order.", "The values with spin–orbit coupling rest on a further run, with no atom moved and the spins started along c. All the others leave it out.", "r²SCAN binds monovalent Cu in halides too weakly against divalent Cu and the metal, by 0.3 to 0.5 eV for each Cu atom in our tests against measurement. So it makes the real CuCl, CuBr and CuI unstable, and halides with less Cu too stable.", "Without a U, the gap in r²SCAN+rVV10 of a compound with moments on an open d shell can be several times too narrow."], "caution": "Some of these results are doubtful; see the notes after them.", "values": {"magnetic_order": "antiferromagnetic", "kind_of_order_is_decided_in_this_method": false, "net_moment_μB_per_formula_unit": 0.0, "site_moments_μB": {"Cu": [0.52, -0.52], "Br1": [0.08, -0.08], "Br2": [0.08, -0.08]}, "with_spin_orbit": {"sizes_of_spin_moments_μB": {"Cu": 0.52}}, "without_it_on_the_same_k_points": {"sizes_of_spin_moments_μB": {"Cu": 0.52}}, "list_of_orders": [{"order": "the ground state's order (spins opposed in none of the Cu–Cu pairs at 6.93 Å and all at 6.95 Å)", "energy_meV_per_magnetic_atom": -0.5}, {"order": "spins opposed in none of the Cu–Cu pairs at 6.93 Å and half at 6.95 Å", "energy_meV_per_magnetic_atom": -0.4}, {"order": "spins opposed in all of the Cu–Cu pairs at 6.93 Å and half at 6.95 Å", "energy_meV_per_magnetic_atom": -0.4}, {"order": "spins opposed in all of the Cu–Cu pairs at 6.93 Å and none at 6.95 Å", "energy_meV_per_magnetic_atom": -0.3}, {"order": "parallel spins", "energy_meV_per_magnetic_atom": 0}]}, "structure": {"cell": {"a": 7.369, "b": 11.785, "c": 6.932, "beta": 95.07}, "sites": [["K", "2a", 0, 0, 0], ["Bi", "2b", 0, 0.6636, 0.5], ["Cu", "2b", 0, 0.3184, 0.5], ["Br", "4c", 0.1245, 0.4629, 0.7278], ["Br", "4c", 0.1699, 0.1724, 0.6968], ["Br", "4c", 0.1938, 0.8052, 0.7616]], "relaxed_in": "r²SCAN+rVV10", "starting_structure": "a calculated one from the Alexandria database"}, "ground_state": {"method": "r²SCAN+rVV10", "program": "dft", "energy_above_hull_meV_per_atom": 55}, "notes_on_the_results": {"notes": ["By their coarse meshes of k-points, the list's energies can be several meV off.", "The lowest orders that were compared lie within 1 meV per magnetic atom of each other, so in this method the crystal would order only below about 10 K, if at all, unless other pairs of spins couple more strongly.", "The magnetic order is undecided, since the lowest states are too close to rank with confidence. One of them has a net moment of 1.0 μB per formula unit, and the values are for another. Spins are parallel out to 6.93 Å, and opposed in all of the Cu–Cu pairs at 6.95 Å and in none at 7.37 Å. The spins form alternating (010) layers, 5.9 Å apart. With its spins parallel, the net moment is 1.00 μB per formula unit, which counts the spin outside the spheres too.", "This is the lowest state found from seven collinear starts. The list's distances and energies, per Cu, are from rougher runs with fewer k-points, on the structure relaxed from parallel spins. With the full k-points, and relaxed only where that promised a gain, this state lies 0.5 meV per Cu below parallel spins. Relaxing this order promised next to no gain, so its structure is the one to which the parallel start relaxed. The gap depends on the order: in r²SCAN+rVV10 and on the same k-points, another state, with a net moment of 1.0 μB per formula unit, has a gap that is 0.09 eV narrower. The list leaves out further states, from −0.3 up."]}}